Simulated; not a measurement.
{"formula": "Cd4ZnSe5", "space_group": "R3m", "property": "point defect", "of": {"defect": "Li on Cd's site", "site": ["Cd", "3a", 0, 0, 0.1965]}, "method": {"name": "HSE06 supercell at one k-point, with the atoms held where r²SCAN+rVV10 left them after a search in PBEsol, and corrected for its size", "program": "VASP 6.6.1, with our DFT code for the band gap and the permittivities, and pydefect 0.10.1 for the correction"}, "notes": ["Charges from +1 to −1 were calculated, in a supercell of 70 atoms whose images lie 11.2 Å apart. There, at one mean-value k-point, away from Γ, VASP relaxed twelve defect structures with PBEsol, and then, with r²SCAN+rVV10, the best at each charge that the defect held. A relaxation stops, often at its first step in the second functional, once it is predicted to gain under 4 meV more in the first or 8 meV in the second, and that gain is counted. One that runs out of steps may have up to 50 meV left. The size correction (after Kumagai and Oba) uses a static permittivity of 9.7 to 10.1 by axis. Of three sites it is on the one that is lowest at a charge of −1, by 0.02 and 0.04 eV in PBEsol. Its other charges were started only there, and on another site its levels may differ. Of the four sites that Cd has, only three were calculated.", "Only the nearest neighbours are listed, so longer bonds may be left out."], "caution": "Some of these results are doubtful; see the notes after them.", "values": {"host_band_gap_eV": 1.57, "stable_charges": [0, -1], "transition_levels": [{"charges": "0/-1", "above_valence_band_eV": null, "below_conduction_band_eV": null}]}, "structure": {"cell": {"a": 4.24, "c": 52.336}, "sites": [["Cd", "3a", 0, 0, 0], ["Cd", "3a", 0, 0, 0.1965], ["Cd", "3a", 0, 0, 0.4018], ["Cd", "3a", 0, 0, 0.5983], ["Zn", "3a", 0, 0, 0.7986], ["Se", "3a", 0, 0, 0.0503], ["Se", "3a", 0, 0, 0.2468], ["Se", "3a", 0, 0, 0.4523], ["Se", "3a", 0, 0, 0.6485], ["Se", "3a", 0, 0, 0.8452]], "relaxed_in": "r²SCAN+rVV10", "starting_structure": "a calculated one from the Alexandria database"}, "ground_state": {"method": "r²SCAN+rVV10", "program": "our DFT code", "energy_above_hull_meV_per_atom": 18, "magnetic_order": "none"}, "notes_on_the_results": {"notes": ["VASP then ran HSE06 on three of the defect's structures and on the perfect cell, with the atoms held. Those are the states that were stable in r²SCAN or might become so, and the hybrid hasn't tested any other charge. The valence-band top is the perfect cell's highest level, moved by r²SCAN's step from its k-point to the true top, and the gap of 1.6 eV is HSE06's by our DFT code.", "A carrier is widely spread in the hybrid. In so small a cell its exchange with itself and the size correction then make its level too deep, so that isn't settled. In our tests such acceptors came out 0.15 to 0.35 eV deeper than measured.", "As the Fermi level rises through the gap, the defect's charge goes from 0 to −1. (0/−1) isn't settled, and came out 0.14 eV above the valence-band top and 1.42 eV below the conduction-band bottom. No positive state was found to be stable in the gap (though the crossing (+1/0) lies only 0.13 eV inside the valence band).", "Counting from the valence-band top, the study from r²SCAN+rVV10's energies, in the same gap, has (0/−1) not settled.", "At a charge of −1, it has 4 Se at 2.50 Å, where Cd had 4 Se at 2.62 Å. At a charge of 0, with one unpaired electron, it has 4 Se at 2.51 Å, where Cd had 4 Se at 2.62 Å.", "At a charge of 0 a carrier has a wide orbital, which in so small a cell gains up to 0.07 eV too much by exchange with itself, so it may be bound that much less. At a charge of 0 the structure wasn't relaxed in the hybrid, and may spread the hole too far in so polar a crystal, so its level may be deeper.", "The remaining notes are on the crystal's structure and ground state.", "At its size, the gap in r²SCAN+rVV10 is typically 20 to 40% too narrow, by our tests, and can be under half the real one."], "on_the_method": {"known_error": "Only two deep acceptors' levels were checked, which were 0.06 and 0.13 eV deeper than measured."}}, "run_times": {"this_property": ["Our DFT code, r²SCAN single point, 2 runs (10 atoms): 15 s (49 k-points) and 31 s (169 k-points) on 4 vCPUs (AMD EPYC).", "Our DFT code, r²SCAN single point with band energies, 2 runs (10 atoms, 49 k-points): 15 s (bands at 3 k-points) and 25 s (bands at 28 k-points) on 4 vCPUs (AMD EPYC).", "Our DFT code, HSE06 single point (10 atoms, 64 k-points): 83 s on 16 vCPUs (Intel Xeon).", "Our DFT code, r²SCAN single point with band energies (10 atoms, 100 k-points, bands at 4 k-points): 15 s on 4 vCPUs (Intel Xeon 6975P-C).", "Our DFT code, r²SCAN DFPT Γ-point phonons, permittivity and Born charges with their ground state (10 atoms, 100 k-points, 200-point k-mesh for the density and further k-points of its own for the field's response): 6.9 min on 4 vCPUs (Intel Xeon Platinum 8488C).", "pydefect, finite-size charge corrections, 18 runs: 2 to 3 s each on 4 vCPUs, summing to 39 s.", "Its runs, timed or not, include those on the perfect crystal, and the semilocal search for the defect's structures."]}}